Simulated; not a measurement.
{"formula": "ScInS3", "space_group": "Cmc2_1", "property": "point defect", "of": {"defect": "Zr on Sc's site"}, "method": {"name": "r²SCAN+rVV10 supercell at one k-point, searched from several starting structures in PBEsol, corrected for its size, and set against HSE06's band edges", "program": "VASP 6.6.1, with our DFT code for the band edges and the permittivity, and pydefect 0.10.1 for the correction"}, "notes": ["Charges from +1 to −3 were calculated, in a supercell of 50 atoms whose images lie 10.0 Å apart. There, at one mean-value k-point, away from Γ, VASP relaxed 19 defect structures with PBEsol, and then, with r²SCAN+rVV10, the best at each charge that the defect held. A relaxation stops, often at its first step in the second functional, once it is predicted to gain under 4 meV more in the first or 8 meV in the second, and that gain is counted. One that runs out of steps may have up to 50 meV left. The size correction (after Kumagai and Oba) uses a static permittivity of 7.9 to 15.0 by axis.", "The remaining notes are on the crystal's structure and ground state.", "The gap in r²SCAN+rVV10 is typically 20 to 30% too narrow, by our tests."], "caution": "Some of these results are doubtful; see the notes after them.", "structure": {"cell": {"a": 3.87, "b": 19.009, "c": 6.332}, "sites": [["Sc", "4a", 0, 0.1698, 0], ["In", "4a", 0, 0.3897, 0.0615], ["S", "4a", 0, 0.0602, 0.7466], ["S", "4a", 0, 0.2738, 0.2669], ["S", "4a", 0, 0.3924, 0.682]], "relaxed_in": "r²SCAN+rVV10", "starting_structure": "a calculated one from the Alexandria database"}, "values": {"host_band_gap_eV": 2.67, "stable_charges": [1, 0, -1], "transition_levels": [{"charges": "+1/0", "above_valence_band_eV": 1.96, "below_conduction_band_eV": 0.71, "kind": "electron localised at the defect"}, {"charges": "0/-1", "above_valence_band_eV": 2.03, "below_conduction_band_eV": 0.65}], "formation_energy_with_fermi_level_at_valence_band_top_eV": {"+1": -1.18, "0": 0.78, "-1": 2.81}, "formation_energy_with_fermi_level_in_mid_gap_eV": 0.16, "growth_for_these_energies": {"favours_the_defect": "most", "chemical_potentials_from_elements_at_0_K_eV": {"Zr": -3.31, "Sc": -3.98}, "in_equilibrium_with": ["the phases into which the crystal would decompose, in its place", "solid In₂S₃ from the Materials Project", "solid Sc₂S₃ from the Materials Project", "solid InS from the Materials Project", "solid ZrS₂ from the Materials Project"]}, "unpaired_electrons": {"+1": 0, "0": 1, "-1": 0}, "capture_of_a_carrier": {"charge_before": 0, "captures": "hole", "zero_phonon_line_eV": 1.96, "relaxation_energy_eV": 0.23, "mean_phonon_energy_meV": 35, "huang_rhys_factor": 6.6, "classical_barrier_to_nonradiative_capture_eV": 3.19, "emission_peak_if_radiative_eV": 1.73, "emission_width_at_300_K_eV": 0.28}}, "ground_state": {"method": "r²SCAN+rVV10", "program": "our DFT code", "energy_above_hull_meV_per_atom": 52, "magnetic_order": "none"}, "notes_on_the_results": {"notes": ["Aligned by the mean electrostatic potential, HSE06's valence-band top lies 0.35 eV below r²SCAN+rVV10's, and its conduction-band bottom 0.33 eV above r²SCAN+rVV10's, whose gap is 2.00 eV with the supercell's settings. Unless it is said below, a deep level stays put while those edges move, so its depth changes by that edge's shift.", "At the level (+1/0) the electron is localised on a single Zr (one with 6 S neighbours). Its energy is taken from the orbital that it fills, in the distorted cell with that orbital empty, since r²SCAN would spread it out, and moves with the conduction-band bottom from r²SCAN to HSE06.", "At a charge of +1, it has 6 S at 2.53 to 2.65 Å, where Sc had 6 S at 2.54 to 2.66 Å. At a charge of −1, it has 6 S at 2.54 to 2.77 Å and 1 In at 2.96 Å, where Sc had 6 S at 2.54 to 2.66 Å, and lies 0.4 Å off the site, and one In atom has moved 0.9 Å towards the defect's site. At a charge of 0 the defect has the localised electron. 57% of its orbital is on one Zr, with 6% on one In nearby. The Zr's 6 bonds to S, of 2.53 to 2.65 Å, change by between −0.02 and +0.05 Å.", "These energies put the crystal 52 meV per atom above its competing phases of other formulas, so it is taken as level with them, which narrows the chemical potentials' range or fixes them.", "At a charge of 0 the defect can capture a hole from the valence-band top, which frees 1.96 eV. The atoms then move, by 1.6 amu^½ Å in mass-weighted distance, and give 0.23 eV to phonons, so the emission peaks at 1.73 eV. Of that relaxation, 0.14 eV is the correction for the cell's size, mostly for the ions' polarisation beyond it. The motion and its forces are only those within the cell. By the forces that set off that motion, the phonons' mean energy is 35 meV, and so the Huang–Rhys factor is 6.6. That makes the band 0.21 eV wide at half its height in the cold, and 0.28 eV at 300 K. The two states' parabolas cross 3.2 eV up, which is the classical barrier to capture without light. Any error in HSE06's gap passes into these energies. Stiff modes rule the phonons' mean energy, so the Huang–Rhys factor is a lower bound. In our tests in GaN, this method's emission peaks were 0.15 to 0.9 eV too low.", "At a charge of −3 at least one starting structure didn't settle, or rearranged the whole cell, and is left out. Where Zr has a partly filled d or f shell, its levels are less sure, since r²SCAN misplaces such a shell.", "With the Fermi level less than 1.18 eV above the valence-band top its energy is below zero, so it would form until it had pushed the Fermi level back. No growth is in equilibrium with so unstable a crystal. Its own atoms' chemical potentials are on average 0.05 eV higher than those that are used, and one element's may be many times that, which would shift the formation energies, but not the levels.", "The charge 0 is stable by only 0.03 eV, which is within this method's error, so it may not be stable at all. Only the nearest neighbours are listed, so longer bonds may be left out. HSE06 often makes so wide a gap too narrow, by a few tenths of an eV or, in the widest, by over 2 eV, so levels may lie further from one edge or both than is given, and one just inside the true gap may be missed. The edges' error also passes into the formation energies of charged states, and of those with a shallow or localised carrier."], "on_the_method": {"known_error": "Twenty donors' levels were 0.15 eV from measured ones on average, but the seven deeper than 0.1 eV were 0.4 off and the worst 1.4; formation energies were 0.5 eV off for Schottky and Frenkel pairs, nearly all in halides, and a like calculation of neutral oxygen vacancies was 0.8 eV off."}}, "run_times": {"this_property": ["Our DFT code, r²SCAN single point, 2 runs (10 atoms): 6 s (36 k-points) and 12 s (200 k-points) on 4 vCPUs (AMD EPYC).", "Our DFT code, r²SCAN single point with band energies, 2 runs (10 atoms, 36 k-points): 6 s (bands at 14 k-points) and 23 s (bands at 62 k-points) on 4 vCPUs (AMD EPYC).", "Our DFT code, HSE06 single point with band energies (10 atoms, 36 k-points, bands at 1 k-point): 43 s on 16 vCPUs (AMD EPYC).", "Our DFT code, r²SCAN single point with band energies (10 atoms, 135 k-points, bands at 4 k-points): 14 s on 4 vCPUs (AMD EPYC).", "Our DFT code, r²SCAN DFPT Γ-point phonons, permittivity and Born charges with their ground state (10 atoms, 60 k-points, further k-points of its own for the field's response): 54 s on 16 vCPUs (AMD EPYC).", "pydefect, finite-size charge corrections, 28 runs: 2 to 4 s each on 4 vCPUs (AMD EPYC), summing to 70 s.", "Its runs, timed or not, include those on the perfect crystal, and any on an element, but not those behind its hull of competing phases."]}}